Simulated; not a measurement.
{"formula": "Mg2Cd3Se5", "space_group": "I-4m2", "property": "point defect", "of": {"defect": "Cd on Se's site", "site": ["Se", "2c", 0, 0.5, 0.25]}, "method": {"name": "r²SCAN+rVV10 supercell at one k-point, searched from several starting structures in PBEsol, corrected for its size, and set against HSE06's band edges", "program": "VASP 6.6.1, with our DFT code for the band edges and the permittivity, and pydefect 0.10.1 for the correction"}, "notes": ["Charges from +2 to −4 were calculated, in a supercell of 50 atoms whose images lie 9.6 Å apart. There, at one mean-value k-point, away from Γ, VASP relaxed 24 defect structures with PBEsol, and then, with r²SCAN+rVV10, the best at each charge that the defect held. A relaxation stops, often at its first step in the second functional, once it is predicted to gain under 4 meV more in the first or 8 meV in the second, and that gain is counted. One that runs out of steps may have up to 50 meV left. The size correction (after Kumagai and Oba) uses a static permittivity of 8.2 to 8.4 by axis. Of three sites it is on the one that is lowest at a charge of −4, by 0.38 and 0.70 eV in PBEsol. Its other charges were started only there, and on another site its levels may differ.", "The remaining notes are on the crystal's structure and ground state.", "The gap in r²SCAN+rVV10 is typically 20 to 30% too narrow, by our tests."], "caution": "Some of these results are doubtful; see the notes after them.", "values": {"host_band_gap_eV": 2.25, "stable_charges": [2, 1, 0], "transition_levels": [{"charges": "+2/+1", "above_valence_band_eV": 1.43, "below_conduction_band_eV": 0.83}, {"charges": "+1/0", "above_valence_band_eV": 1.54, "below_conduction_band_eV": 0.72}], "formation_energy_with_fermi_level_at_valence_band_top_eV": {"+2": -0.51, "+1": 0.92, "0": 2.46, "-1": 4.8, "-2": 7.6}, "formation_energy_with_fermi_level_in_mid_gap_eV": 1.74, "growth_for_these_energies": {"favours_the_defect": "most", "chemical_potentials_from_elements_at_0_K_eV": {"Cd": 0.0, "Se": -1.45}, "in_equilibrium_with": ["the phases into which the crystal would decompose, in its place", "elemental Cd", "solid CdSe from the Materials Project"]}, "opposite_growth": {"chemical_potentials_from_elements_at_0_K_eV": {"Cd": -1.39, "Se": -0.07}, "in_equilibrium_with": ["the phases into which the crystal would decompose, in its place", "solid CdSe from the Materials Project", "solid MgSe from the Materials Project", "solid MgSe₂ from the Materials Project"], "adds_to_formation_energy_eV": 2.77}, "unpaired_electrons": {"+2": 0, "+1": 1, "0": 0}, "capture_of_a_carrier": {"charge_before": 1, "captures": "hole", "zero_phonon_line_eV": 1.43, "relaxation_energy_eV": 0.41, "mean_phonon_energy_meV": 16, "huang_rhys_factor": 25.3, "classical_barrier_to_nonradiative_capture_eV": 0.63, "emission_peak_if_radiative_eV": 1.02, "emission_width_at_300_K_eV": 0.35}}, "structure": {"cell": {"a": 4.272, "c": 30.034}, "sites": [["Mg", "4e", 0, 0, 0.4008], ["Cd", "2a", 0, 0, 0], ["Cd", "4e", 0, 0, 0.1984], ["Se", "2c", 0, 0.5, 0.25], ["Se", "4f", 0, 0.5, 0.0518], ["Se", "4f", 0, 0.5, 0.6466]], "relaxed_in": "r²SCAN+rVV10", "starting_structure": "a calculated one, made by putting other elements into a structure from the Materials Project or the Crystallography Open Database and relaxing it with the learned potential PET-OMat"}, "ground_state": {"method": "r²SCAN+rVV10", "program": "our DFT code", "energy_above_hull_meV_per_atom": 12, "magnetic_order": "none"}, "notes_on_the_results": {"notes": ["Aligned by the mean electrostatic potential, HSE06's valence-band top lies 0.30 eV below r²SCAN+rVV10's, and its conduction-band bottom 0.19 eV above r²SCAN+rVV10's, whose gap is 1.77 eV with the supercell's settings. Unless it is said below, a deep level stays put while those edges move, so its depth changes by that edge's shift.", "No negative state was found to be stable in the gap (though the crossing (0/−1) lies only 0.09 eV inside the conduction band).", "At a charge of 0, it has 4 Cd at 2.79 to 2.84 Å, where Se had 4 Cd at 2.64 Å, and lies 0.5 Å off the site, and 2 Cd atoms have moved 0.8 to 0.9 Å off their sites. At a charge of +1, with one unpaired electron and 72% of the atoms' spin on three Cd and two Se, it has 4 Cd at 2.80 to 3.08 Å, where Se had 4 Cd at 2.64 Å. At a charge of +2, it has 4 Cd at 3.09 to 3.12 Å, where Se had 4 Cd at 2.64 Å.", "At a charge of −2 it or the atoms near it can rearrange, but the best such structure that was found misses being stable by 0.64 eV where it comes nearest: it has 4 Cd at 2.61 to 2.81 Å, where Se had 4 Cd at 2.64 Å, and lies 0.9 Å off the site, and 3 Cd atoms have moved 0.8 to 1.0 Å off their sites.", "These energies put the crystal 12 meV per atom above its competing phases of other formulas, which is within the functional's error, so it is taken as level with them, which narrows the chemical potentials' range or fixes them.", "At a charge of +1 the defect can capture a hole from the valence-band top, which frees 1.43 eV. The atoms then move, by 6.2 amu^½ Å in mass-weighted distance, and give 0.41 eV to phonons, so the emission peaks at 1.02 eV. Of that relaxation, 0.09 eV is the correction for the cell's size, mostly for the ions' polarisation beyond it. The motion and its forces are only those within the cell. By the forces that set off that motion, the phonons' mean energy is 16 meV, and so the Huang–Rhys factor is 25. That makes the band 0.19 eV wide at half its height in the cold, and 0.35 eV at 300 K. The two states' parabolas cross 0.63 eV up, which is the classical barrier to capture without light. Any error in HSE06's gap passes into these energies. Stiff modes rule the phonons' mean energy, so the Huang–Rhys factor is a lower bound. In our tests in GaN, this method's emission peaks were 0.15 to 0.9 eV too low.", "With the Fermi level at the valence-band top, the formation energy is 11.31 eV at a charge of −3 and 15.06 eV at −4. By these runs those charges are never stable, and in a larger cell the defect may not keep them.", "With the Fermi level less than 0.26 eV above the valence-band top its energy is below zero, so it would form until it had pushed the Fermi level back.", "The charge +1 is stable by only 0.06 eV, which is within this method's error, so it may not be stable at all. Only the nearest neighbours are listed, so longer bonds may be left out."], "on_the_method": {"known_error": "This sort of defect wasn't checked systematically, but donors' levels deeper than 0.1 eV were 0.4 eV from measured ones on average, and anion vacancies' 0.6 eV; formation energies were 0.5 eV off for Schottky and Frenkel pairs, nearly all in halides, and a like calculation of neutral oxygen vacancies was 0.8 eV off."}}, "run_times": {"this_property": ["Our DFT code, r²SCAN single point, 2 runs (10 atoms): 13 s (49 k-points) and 19 s (144 k-points) on 4 vCPUs (AMD EPYC).", "Our DFT code, r²SCAN single point with band energies, 2 runs (10 atoms, 49 k-points): 12 s (bands at 3 k-points) and 20 s (bands at 33 k-points) on 4 vCPUs (AMD EPYC).", "Our DFT code, HSE06 single point (10 atoms, 49 k-points): 53 s on 16 vCPUs (AMD EPYC).", "Our DFT code, r²SCAN single point with band energies (10 atoms, 81 k-points, bands at 4 k-points): 10 s on 4 vCPUs (Intel Xeon 6975P-C).", "Our DFT code, r²SCAN DFPT Γ-point phonons, permittivity and Born charges with their ground state (10 atoms, 81 k-points, further k-points of its own for the field's response): 3.2 min on 4 vCPUs (Intel Xeon 6975P-C).", "pydefect, finite-size charge corrections, 29 runs: 2 to 4 s each on 4 vCPUs (AMD EPYC), summing to 66 s.", "Its runs, timed or not, include those on the perfect crystal, and any on an element, but not those behind its hull of competing phases."]}}